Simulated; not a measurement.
{"formula": "MgSnSb2", "space_group": "I-42d", "property": "Mössbauer parameters", "of": {"nucleus": "121Sb"}, "method": {"name": "r²SCAN+rVV10", "program": "dft", "known_error": "In our tests its isomer shifts missed 16 measured ones by 0.5 mm/s on average, and its quadrupole couplings missed 83 measured ones of various elements, three of them Sb's, by 10% in the median."}, "notes": ["The parameters are for atoms at rest. The coupling is eQVzz, for a tabulated quadrupole moment Q of −543 mb (Stone, IAEA, INDC(NDS)-0833, 2021).", "The isomer shift is against InSb, from the density at the nucleus by a straight line that is fitted to measured shifts. In our tests that line put InSb itself at +0.47 mm/s, and not at zero. How well it ranks similar crystals hasn't been tested.", "Spin–orbit coupling is left out, which can move the gradients at and beside Sn and Sb. In our tests it moved some heavy elements' by next to nothing, and Bi's in Bi₂Se₃ by over half.", "The remaining notes are on the crystal's structure and ground state.", "Without spin–orbit coupling, a narrow gap in r²SCAN+rVV10 of a compound of Sb, Te, Hg or Tl can be too wide as well as too narrow.", "With spin–orbit coupling a gap in r²SCAN+rVV10 is usually too narrow, so it needn't be nearer the real one than the gap without."], "structure": {"cell": {"a": 6.538, "c": 12.846}, "sites": [["Mg", "4a", 0, 0, 0], ["Sn", "4b", 0, 0, 0.5], ["Sb", "8d", 0.249, 0.25, 0.125]], "relaxed_in": "r²SCAN+rVV10", "starting_structure": "a calculated one, made by putting other elements into a structure from the Materials Project or the Crystallography Open Database and relaxing it with the learned potential PET-OMat"}, "values": {"sites": {"Sb": {"isomer_shift_mm_per_s": 0.28, "quadrupole_coupling_mm_per_s": 14.63, "Vzz_1e21_V_per_m2": -33.4, "asymmetry": 0.66, "Vzz_axis": "at 35° to its shortest bond (to Mg)"}}}, "ground_state": {"method": "r²SCAN+rVV10", "program": "dft", "energy_above_hull_meV_per_atom": 23, "magnetic_order": "none"}, "notes_on_the_results": {"notes": ["By Löwdin's projections, Sb's valence shell holds 1.69 s and 3.97 p electrons, of which the p orbital along the axis of Vzz holds 1.66 electrons, and the two across it 1.16 each on average. These counts move charge from anions to cations, so they compare only between sites with like neighbours, and to about 0.03 electron. They can explain a change of tens of percent in a gradient, but no smaller one. In a few test crystals an s electron was worth about −19 mm/s of shift, and a p electron +1."]}, "run_times": {"this_property": ["r²SCAN+rVV10 single point with electric field gradients (8 atoms, 147 k-points): 26 s on 4 vCPUs (AMD EPYC).", "r²SCAN+rVV10 single point (8 atoms, 147 k-points): 17 s on 4 vCPUs (AMD EPYC).", "Together these used 2.9 vCPU-minutes."]}}